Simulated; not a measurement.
{"material": "amorphous SiO₂/largely crystalline HfO₂ with an oxide layer of 75% Li and 25% Ca", "family": "dipole layers between amorphous silica and largely crystalline hafnia", "design": {"dopant": "Li", "codopant": "Ca", "share": 25}, "added_cations_1e14_per_cm2": {"Ca": 1.81, "Li": 5.44}, "method": "Learned potentials made this structure. NEP89 quenched the two films, and PET-MAD relaxed them, and then, with every mass set to 25 u, melted the middle of the stack at 5000 K, held it at 3200 K for 4.5 ps, cooled it to 1400 K in 9 ps and then to 100 K, and relaxed it. r²SCAN at 500 eV (PAW, Γ point, dipole correction) then relaxed it for up to 12 steps, towards 0.12 eV/Å. Atoms tagged 0 stayed where the potentials put them, and those tagged 2 moved as one body. The undoped stacks' and crystalline oxides' values were calculated beforehand in the DFT code, with the same PAW files. A threshold shift is the vacuum step of a blank, which is the same stack with a layer of HfO₂, less this stack's.", "check_against_measurements": "This method missed its check: for six elements, differences between mean shifts were 0.32 V off, where 0.25 was allowed and predicting no change gives 0.44. That supports a large change's direction, and not its size. The other quantities are unchecked. No measured shift was compared for Ca. No measured shift was compared for Li.", "limits": "There is no silicon channel, gate metal or fixed charge, and the layer was put at the interface by hand. The potentials have no explicit long-range electrostatics. PET-MAD's energies favour large dipoles more than r²SCAN's do, so it probably exaggerates differences between layers. The slab's free faces can set its gap. The melt's height is fixed by an assumed volume for each oxide, which the added thickness mostly repeats.", "note": "This is one small glass. Its step scatters from glass to glass by 0.6 to 1.2 V, depending on the layer, so only the mean of many is a prediction. A state's shares are as the DFT code divides it among the atoms, and another division would give other shares.", "zero_of_the_shifts": "The blank only adds HfO₂ to HfO₂, which should shift nothing, yet its vacuum step lies 0.26 ± 0.05 V from that of the stack with no layer, for an unknown cause. So the zero of these shifts is unsure by about that much, and those from the blank were mostly more negative than the measured ones.", "threshold_shift_of_all_cells_V": {"mean": -0.872, "standard_error": 0.086, "cells": 127, "mean_from_the_stack_with_no_layer": -0.613}, "r2SCAN": {"vacuum_step_hafnia_less_silica_eV": -0.355, "slab_gap_eV": 4.218, "highest_filled_state_shares": {"O": 0.92, "Si": 0.01, "Hf": 0.04, "Li": 0.03, "Ca": 0.0}, "lowest_empty_state_shares": {"O": 0.42, "Si": 0.01, "Hf": 0.56, "Li": 0.0, "Ca": 0.0}, "threshold_shift_V": -1.467, "largest_force_left_eV_per_angstrom": 0.097, "dopants": {"Ca": {"effective_coordination_number": 4.63, "oxygen_bond_angstrom": 2.331, "share_of_its_oxygens_on_Si": 0.67, "share_of_its_oxygens_on_Hf": 0.56}, "Li": {"effective_coordination_number": 2.98, "oxygen_bond_angstrom": 1.947, "share_of_its_oxygens_on_Si": 0.79, "share_of_its_oxygens_on_Hf": 0.43}}, "Si_O_Si_bridges": 43, "oxygens_on_one_Si": 10, "O_O_bonds": 0}, "structure_from_the_learned_potentials": {"cell_angstrom": [10.5, 10.5, 27.0], "elements": "O O Si O O O O O O Si Si Si Si O O Si O Si O O O Si Si O O Si O O Si O O O O Si O Si Si O O Si O O O O O O O O Si O O O Si O O O O Si Si Si Si O Si Si O O O O O Si O O Hf O O Hf O Hf Hf O O O Hf Hf O O Hf O Hf O Hf O O O Hf O Hf O O O O O Hf O O O O O O O O O O O O O O O O Hf O O Hf Hf O O O Hf O O Hf Hf O O O Hf O O Hf Hf O Hf Hf Hf Li Ca Li O Li Li Li O O Li O O Ca", "tags": "1100100101001000111011101110101010011110011010010110010101100001001110102121212121212111222222121111122122221112111121111112112222112222122121221111111111111", "positions_angstrom": [[9.52, 1.924, 12.224], [4.307, 8.522, 9.71], [0.344, 5.976, 6.008], [9.718, 9.804, 5.197], [2.873, 2.268, 8.917], [4.152, 6.838, 7.695], [7.251, 0.693, 5.081], [9.6, 4.3, 10.809], [0.529, 8.757, 7.315], [7.067, 10.032, 12.616], [0.458, 9.596, 8.687], [3.5, 6.407, 6.268], [7.815, 4.648, 13.441], [6.832, 5.11, 6.558], [0.654, 3.058, 7.74], [5.507, 4.121, 6.426], [6.809, 0.018, 9.522], [9.418, 8.455, 11.089], [7.868, 5.393, 9.026], [6.113, 8.684, 7.701], [3.795, 4.441, 10.07], [4.26, 3.156, 9.211], [8.405, 5.425, 10.573], [4.323, 5.068, 5.811], [0.032, 8.441, 12.198], [2.79, 8.366, 10.48], [9.267, 5.222, 13.837], [5.189, 3.599, 7.934], [1.249, 2.042, 8.817], [5.562, 2.706, 5.554], [7.44, 5.016, 11.852], [8.28, 10.356, 7.284], [5.884, 9.04, 13.044], [6.818, 10.139, 7.967], [4.544, 0.043, 5.165], [8.848, 1.709, 13.689], [2.504, 4.348, 13.732], [7.903, 0.327, 13.804], [9.706, 9.182, 9.638], [5.759, 1.071, 5.718], [3.595, 9.379, 7.315], [4.596, 6.302, 11.871], [5.32, 2.248, 10.057], [9.48, 6.137, 6.938], [10.092, 1.545, 14.664], [8.721, 3.647, 7.288], [3.735, 7.748, 5.306], [1.765, 9.209, 9.575], [0.486, 8.895, 5.681], [0.471, 2.268, 10.219], [8.967, 6.903, 10.791], [1.92, 6.02, 6.486], [4.563, 8.34, 8.119], [8.064, 2.241, 10.133], [1.916, 9.595, 5.236], [3.17, 2.902, 13.809], [0.292, 7.362, 5.112], [3.359, 5.615, 11.132], [6.663, 1.406, 10.354], [8.717, 0.44, 5.813], [3.476, 9.358, 5.687], [0.119, 4.393, 5.529], [10.071, 3.192, 6.524], [9.51, 2.652, 10.798], [9.642, 1.796, 5.811], [0.574, 0.648, 8.311], [2.274, 4.914, 12.194], [3.051, 8.892, 11.946], [6.622, 5.203, 14.387], [8.234, 5.179, 7.425], [8.083, 9.214, 11.674], [5.866, 0.78, 7.314], [6.793, 5.976, 20.392], [6.796, 6.315, 18.247], [5.044, 7.089, 20.101], [6.862, 5.12, 16.607], [6.791, 4.602, 21.864], [5.074, 2.53, 17.883], [1.545, 3.312, 21.492], [5.22, 9.215, 16.262], [3.294, 4.603, 21.863], [10.232, 6.406, 18.347], [8.544, 8.562, 21.488], [3.51, 10.45, 16.318], [1.546, 9.817, 19.906], [0.018, 8.85, 17.601], [8.707, 2.638, 17.785], [6.61, 1.035, 18.356], [3.292, 5.976, 20.39], [3.293, 9.852, 21.864], [10.294, 0.729, 20.388], [10.294, 4.605, 21.865], [3.294, 2.162, 21.919], [6.794, 7.412, 21.917], [1.456, 7.513, 17.921], [1.545, 4.566, 19.909], [10.194, 5.033, 15.833], [8.344, 1.247, 16.465], [5.19, 1.299, 16.236], [6.424, 0.867, 11.872], [6.863, 3.538, 18.03], [8.542, 4.567, 19.91], [8.544, 3.312, 21.492], [8.482, 3.946, 16.197], [10.294, 2.164, 21.917], [3.293, 7.411, 21.915], [5.044, 1.84, 20.102], [10.294, 7.415, 21.916], [0.506, 9.377, 14.831], [1.039, 4.355, 14.429], [3.378, 6.376, 18.293], [8.542, 9.816, 19.904], [8.465, 9.21, 16.22], [10.261, 1.207, 18.293], [5.1, 6.536, 16.322], [3.067, 8.738, 17.432], [8.543, 7.091, 20.101], [3.093, 3.56, 17.598], [6.856, 8.778, 18.12], [6.861, 10.333, 16.774], [5.138, 3.954, 16.297], [3.268, 0.068, 14.441], [10.202, 10.466, 16.142], [6.793, 0.726, 20.392], [1.619, 0.982, 16.406], [3.412, 1.112, 18.267], [10.293, 9.855, 21.858], [1.545, 8.562, 21.489], [5.043, 9.814, 19.907], [1.545, 1.843, 20.102], [8.682, 7.774, 17.764], [1.556, 2.252, 17.934], [5.045, 4.564, 19.907], [6.794, 2.162, 21.918], [6.794, 9.853, 21.863], [5.044, 8.56, 21.491], [0.133, 3.573, 17.282], [8.543, 1.843, 20.101], [3.293, 0.726, 20.393], [3.45, 5.254, 16.557], [1.543, 7.092, 20.1], [5.045, 7.853, 17.851], [10.293, 5.977, 20.393], [5.045, 3.311, 21.49], [1.51, 9.153, 13.165], [5.289, 2.641, 14.356], [4.12, 9.906, 13.006], [8.632, 6.46, 16.25], [1.846, 1.475, 14.369], [9.786, 8.408, 13.931], [0.23, 5.093, 12.562], [3.435, 5.439, 14.52], [7.734, 2.974, 13.7], [5.195, 8.065, 11.389], [1.492, 6.134, 16.43], [2.468, 6.762, 10.367], [5.126, 6.926, 13.966]]}, "structure_after_r2SCAN": {"cell_angstrom": [10.5, 10.5, 27.0], "elements": "O O Si O O O O O O Si Si Si Si O O Si O Si O O O Si Si O O Si O O Si O O O O Si O Si Si O O Si O O O O O O O O Si O O O Si O O O O Si Si Si Si O Si Si O O O O O Si O O Hf O O Hf O Hf Hf O O O Hf Hf O O Hf O Hf O Hf O O O Hf O Hf O O O O O Hf O O O O O O O O O O O O O O O O Hf O O Hf Hf O O O Hf O O Hf Hf O O O Hf O O Hf Hf O Hf Hf Hf Li Ca Li O Li Li Li O O Li O O Ca", "tags": "1100100101001000111011101110101010011110011010010110010101100001001110102121212121212111222222121111122122221112111121111112112222112222122121221111111111111", "positions_angstrom": [[9.413, 1.934, 12.11], [4.322, 8.564, 9.693], [0.344, 5.976, 6.008], [9.718, 9.804, 5.197], [2.885, 2.262, 8.897], [4.152, 6.838, 7.695], [7.251, 0.693, 5.081], [9.643, 4.346, 10.72], [0.529, 8.757, 7.315], [7.158, 10.161, 12.621], [0.458, 9.596, 8.687], [3.5, 6.407, 6.268], [7.986, 4.82, 13.406], [6.832, 5.11, 6.558], [0.654, 3.058, 7.74], [5.507, 4.121, 6.426], [6.834, 0.021, 9.521], [9.508, 8.498, 11.122], [7.883, 5.443, 9.011], [6.113, 8.684, 7.701], [3.808, 4.442, 10.047], [4.265, 3.15, 9.204], [8.46, 5.489, 10.541], [4.323, 5.068, 5.811], [0.178, 8.428, 12.174], [2.809, 8.393, 10.471], [9.416, 5.455, 13.738], [5.189, 3.599, 7.934], [1.261, 2.039, 8.81], [5.562, 2.706, 5.554], [7.518, 5.077, 11.823], [8.28, 10.356, 7.284], [5.951, 9.161, 12.95], [6.818, 10.139, 7.967], [4.544, 0.043, 5.165], [8.914, 1.832, 13.65], [2.61, 4.464, 13.691], [7.893, 0.5, 13.858], [9.72, 9.213, 9.652], [5.759, 1.071, 5.718], [3.595, 9.379, 7.315], [4.687, 6.357, 11.755], [5.333, 2.238, 10.028], [9.48, 6.137, 6.938], [10.263, 1.636, 14.467], [8.721, 3.647, 7.288], [3.735, 7.748, 5.306], [1.776, 9.229, 9.569], [0.486, 8.895, 5.681], [0.489, 2.288, 10.205], [8.998, 6.972, 10.776], [1.92, 6.02, 6.486], [4.563, 8.34, 8.119], [8.086, 2.307, 9.978], [1.916, 9.595, 5.236], [3.273, 3.018, 13.735], [0.292, 7.362, 5.112], [3.423, 5.664, 11.07], [6.717, 1.452, 10.291], [8.717, 0.44, 5.813], [3.476, 9.358, 5.687], [0.119, 4.393, 5.529], [10.071, 3.192, 6.524], [9.51, 2.702, 10.715], [9.642, 1.796, 5.811], [0.574, 0.648, 8.311], [2.344, 5.016, 12.159], [3.132, 8.908, 11.929], [6.769, 5.379, 14.317], [8.234, 5.179, 7.425], [8.256, 9.328, 11.789], [5.866, 0.78, 7.314], [6.99, 6.292, 20.248], [6.988, 6.63, 18.116], [5.242, 7.405, 19.957], [7.051, 5.394, 16.52], [6.989, 4.919, 21.72], [5.262, 2.793, 17.749], [1.743, 3.628, 21.348], [5.409, 9.503, 16.128], [3.492, 4.919, 21.719], [10.426, 6.658, 18.169], [8.742, 8.878, 21.344], [3.698, 10.713, 16.159], [1.744, 10.133, 19.761], [0.188, 9.139, 17.552], [8.894, 2.905, 17.671], [6.8, 1.316, 18.191], [3.49, 6.292, 20.245], [3.491, 10.169, 21.72], [10.491, 1.045, 20.244], [10.491, 4.921, 21.72], [3.492, 2.478, 21.774], [6.992, 7.728, 21.773], [1.651, 7.818, 17.791], [1.743, 4.883, 19.764], [10.385, 5.349, 15.81], [8.554, 1.543, 16.317], [5.352, 1.6, 16.057], [6.564, 0.982, 11.831], [7.056, 3.816, 17.924], [8.74, 4.883, 19.765], [8.742, 3.628, 21.347], [8.687, 4.253, 16.126], [10.492, 2.48, 21.772], [3.49, 7.728, 21.77], [5.242, 2.157, 19.957], [10.492, 7.731, 21.772], [0.669, 9.482, 14.798], [1.174, 4.545, 14.424], [3.566, 6.685, 18.168], [8.74, 10.133, 19.76], [8.66, 9.481, 16.109], [10.455, 1.48, 18.158], [5.266, 6.819, 16.182], [3.253, 9.039, 17.307], [8.741, 7.408, 19.956], [3.26, 3.839, 17.479], [7.04, 9.09, 17.974], [7.054, 10.626, 16.595], [5.32, 4.253, 16.242], [3.334, 0.154, 14.311], [10.405, 10.683, 16.035], [6.991, 1.042, 20.247], [1.8, 1.24, 16.258], [3.603, 1.398, 18.127], [10.491, 10.171, 21.713], [1.742, 8.878, 21.344], [5.241, 10.13, 19.763], [1.743, 2.16, 19.957], [8.852, 8.063, 17.645], [1.746, 2.507, 17.789], [5.242, 4.881, 19.762], [6.992, 2.478, 21.773], [6.992, 10.169, 21.719], [5.242, 8.876, 21.346], [0.328, 3.853, 17.196], [8.741, 2.159, 19.956], [3.491, 1.042, 20.248], [3.621, 5.532, 16.466], [1.741, 7.408, 19.955], [5.241, 8.152, 17.704], [10.49, 6.293, 20.248], [5.242, 3.627, 21.346], [1.656, 9.229, 13.176], [5.435, 3.066, 14.281], [4.205, 10.063, 12.873], [8.797, 6.772, 16.107], [1.986, 1.6, 14.217], [9.928, 8.496, 13.933], [0.371, 5.316, 12.512], [3.619, 5.531, 14.418], [7.902, 3.162, 13.717], [5.246, 8.159, 11.315], [1.711, 6.455, 16.283], [2.506, 6.792, 10.307], [5.236, 7.072, 13.842]]}, "run_times": ["melt and quench of 2 cells with the learned potential PET-MAD, 64 runs (157 atoms): 1,968 to 5,883 s each on 4 vCPUs (AMD EPYC, Intel Xeon).", "r²SCAN relaxation, 127 runs (157 atoms): 94 to 970 s each on 16 vCPUs (AMD EPYC, Intel Xeon).", "HSE06 single point, 4 runs (157 atoms): 369 to 795 s each on 16 vCPUs (AMD EPYC, Intel Xeon)."]}